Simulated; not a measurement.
{"formula": "C10H14O", "space_group": "Cmc2_1", "property": "relaxed structure and formation energy", "method": {"name": "r²SCAN+rVV10", "program": "dft", "known_error": "On molecular and organic crystals with hydrogen in our tests, none with a Hubbard U, it put 14 formation energies 0.1 eV per atom below their measured enthalpies, and made volumes 5% too small, on average. Its competing phases and elements may have used any of our builds. Put on one zero, their energies agreed within 0.13 meV per atom in nine of ten, but about one magnetic run in fifty ended in another state."}, "notes": ["A learned potential took the relaxation's first steps, and DFT finished it. No distortion of lower symmetry was looked for, except any that an order of spins or orbitals brings, so the crystal may be unstable against one.", "The hull is built from a list of measured and predicted phases of these elements, in the same method. Most of those were relaxed by a learned potential and then loosely by DFT, which in a few left the potential's cell as it was.", "The formation energy leaves out zero-point energy, which matters with so much hydrogen.", "The cohesive energy is relative to free atoms, and not to free molecules.", "An organic compound can lie far above the hull and still keep, since its bonds change only over high barriers.", "The groups are judged by their atoms' distances, and leave out bonds to metals.", "A label such as C1 counts that element's sites, in the structure's order.", "The formation energy is relative to graphite, H₂ molecules and O₂ molecules.", "Our list of phases has no other structure of this formula, so none was compared.", "In a crystal of molecules, the gap in r²SCAN+rVV10 was typically 35 to 45% narrower than by G₀W₀ in our tests."], "structure": {"cell": {"a": 6.776, "b": 10.485, "c": 10.329}, "sites": [["C", "4a", 0, 0.084, 0], ["C", "4a", 0, 0.1226, 0.143], ["C", "4a", 0, 0.2683, 0.1528], ["C", "4a", 0, 0.3336, 0.8788], ["C", "8b", 0.1842, 0.137, 0.9329], ["C", "8b", 0.1839, 0.3222, 0.0865], ["C", "8b", 0.1854, 0.284, 0.9423], ["H", "4a", 0, 0.0201, 0.492], ["H", "4a", 0, 0.2987, 0.2542], ["H", "8b", 0.131, 0.0841, 0.1913], ["H", "8b", 0.1823, 0.2157, 0.6321], ["H", "8b", 0.1816, 0.3993, 0.4792], ["H", "8b", 0.1887, 0.1062, 0.8317], ["H", "8b", 0.1864, 0.426, 0.0972], ["H", "8b", 0.1869, 0.1757, 0.3923], ["O", "4a", 0, 0.4046, 0.7852]], "relaxed_in": "r²SCAN+rVV10", "before_relaxation": {"source": "a measured one from the Crystallography Open Database", "space_group": "Cmc2_1", "cell": {"a": 6.888, "b": 10.83, "c": 10.658}, "sites": [["C", "4a", 0, 0.0866, 0], ["C", "4a", 0, 0.1237, 0.1395], ["C", "4a", 0, 0.2654, 0.1512], ["C", "4a", 0, 0.3298, 0.887], ["C", "8b", 0.183, 0.139, 0.9362], ["C", "8b", 0.1828, 0.3175, 0.0871], ["C", "8b", 0.1847, 0.2813, 0.9471], ["H", "4a", 0, 0.0149, 0.4921], ["H", "4a", 0, 0.292, 0.2511], ["H", "8b", 0.1289, 0.085, 0.1869], ["H", "8b", 0.185, 0.2188, 0.6323], ["H", "8b", 0.1854, 0.3989, 0.4811], ["H", "8b", 0.1895, 0.1093, 0.8371], ["H", "8b", 0.1894, 0.4187, 0.0978], ["H", "8b", 0.1907, 0.1781, 0.3983], ["O", "4a", 0, 0.4007, 0.7988]]}}, "values": {"formation_energy_eV_per_atom": -0.192, "energy_above_hull_meV_per_atom": 91, "cohesive_energy_eV_per_atom": 4.7, "band_gap_eV": 3.84, "gap_is_direct": true, "least_direct_gap_eV": 3.84, "density_g_per_cm3": 1.36, "volume_Å3_per_atom": 7.34, "magnetic_order": "none", "covalent_groups_of_non_metals_per_formula_unit": {"C10H14O": 1}, "dimensions_of_bonding": 0, "is_polar": true, "nearest_neighbours_Å": {"C–H": 1.09, "C–O": 1.22}, "neighbours": {"C1, C3 and C7": "1 H at 1.09 Å and 3 C at 1.51 to 1.54 Å", "C2, C5 and C6": "2 H at 1.09 to 1.10 Å (107 to 108° apart) and 2 C at 1.53 to 1.54 Å (C–C–C 109 to 110°)", "C4": "1 O at 1.22 Å and 2 C at 1.51 Å", "H1, H2, H3, H4, H5, H6, H7 and H8": "1 C at 1.09 to 1.10 Å", "O": "1 C at 1.22 Å"}, "lowest_mixture_of_other_formulas": [{"formula": "CH4", "space_group": "I-43m", "share_of_atoms": 0.6, "formation_energy_eV_per_atom": -0.258, "structure_is_from": "the Materials Project"}, {"formula": "C", "share_of_atoms": 0.28}, {"formula": "H2O", "space_group": "R-3", "share_of_atoms": 0.12, "formation_energy_eV_per_atom": -1.067, "structure_is_from": "the Materials Project"}], "energy_above_that_mixture_meV_per_atom": 91}, "measured": ["Measured at 190 K: a = 6.888 Å, b = 10.830 Å and c = 10.658 Å (Negrier et al., Crystal Growth & Design, 2014; COD 4510489). The relaxed volume is 7.7% smaller. In the measured cell, the relaxed fractional coordinates put every atom within 0.13 Å of its measured place."], "notes_on_the_results": {"notes": ["Its volume ends 8% smaller than in the measured structure from which it began. The calculation leaves out thermal and zero-point expansion.", "The strongest bonds, judged by their lengths, form separate C₁₀H₁₄O groups, and the shortest contact between those is H–H at 2.20 Å. Between atoms other than H it is C–O at 3.58 Å.", "No moments survive from a start with parallel spins.", "The band gap is direct, at the zone-boundary point k = (0, 1, 0). Here k is in the reciprocal axes of the conventional cell."]}, "run_times": {"relaxation_and_ground_state": ["The learned potential PET-MAD, first guess at the structure, which DFT may not use (50 atoms): 30 s on 4 vCPUs (AMD EPYC).", "r²SCAN+rVV10 single point (50 atoms, 24 k-points, spin-polarised): 12 s on 16 vCPUs (AMD EPYC).", "r²SCAN+rVV10 relaxation, 2 runs (50 atoms): 15 s (108 k-points, 2 steps) and 20 s (24 k-points, 10 steps) on 16 vCPUs (AMD EPYC).", "r²SCAN+rVV10 single point with band energies, 2 runs (50 atoms, 32 k-points): 8 s (bands at 4 k-points) and 17 s (bands at 54 k-points) on 16 vCPUs (AMD EPYC).", "Together these used 21 vCPU-minutes."]}}